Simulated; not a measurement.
{"material": "amorphous SiO₂/largely crystalline HfO₂ with an oxide layer of 50% Bi and 50% La", "family": "dipole layers between amorphous silica and largely crystalline hafnia", "design": {"dopant": "La", "codopant": "Bi", "share": 50}, "added_cations_1e14_per_cm2": {"Bi": 3.63, "La": 3.63}, "method": "Learned potentials made this structure. NEP89 quenched the two films, and PET-MAD relaxed them, and then, with every mass set to 25 u, melted the middle of the stack at 5000 K, held it at 3200 K for 4.5 ps, cooled it to 1400 K in 9 ps and then to 100 K, and relaxed it. r²SCAN at 500 eV (PAW, Γ point, dipole correction) then relaxed it for up to 12 steps, towards 0.12 eV/Å. Atoms tagged 0 stayed where the potentials put them, and those tagged 2 moved as one body. The undoped stacks' and crystalline oxides' values were calculated beforehand in the DFT code, with the same PAW files. A threshold shift is the vacuum step of a blank, which is the same stack with a layer of HfO₂, less this stack's.", "check_against_measurements": "This method missed its check: for six elements, differences between mean shifts were 0.32 V off, where 0.25 was allowed and predicting no change gives 0.44. That supports a large change's direction, and not its size. The other quantities are unchecked. No measured shift was compared for Bi.", "limits": "There is no silicon channel, gate metal or fixed charge, and the layer was put at the interface by hand. The potentials have no explicit long-range electrostatics. PET-MAD's energies favour large dipoles more than r²SCAN's do, so it probably exaggerates differences between layers. The slab's free faces can set its gap. The melt's height is fixed by an assumed volume for each oxide, which the added thickness mostly repeats.", "note": "This is one small glass. Its step scatters from glass to glass by 0.6 to 1.2 V, depending on the layer, so only the mean of many is a prediction. A state's shares are as the DFT code divides it among the atoms, and another division would give other shares.", "zero_of_the_shifts": "The blank only adds HfO₂ to HfO₂, which should shift nothing, yet its vacuum step lies 0.26 ± 0.05 V from that of the stack with no layer, for an unknown cause. So the zero of these shifts is unsure by about that much, and those from the blank were mostly more negative than the measured ones.", "threshold_shift_of_all_cells_V": {"mean": -0.727, "standard_error": 0.077, "cells": 128, "mean_from_the_stack_with_no_layer": -0.463}, "r2SCAN": {"vacuum_step_hafnia_less_silica_eV": -0.631, "slab_gap_eV": 3.162, "highest_filled_state_shares": {"Si": 0.0, "O": 0.79, "Hf": 0.05, "Bi": 0.16, "La": 0.01}, "lowest_empty_state_shares": {"Si": 0.01, "O": 0.09, "Hf": 0.0, "Bi": 0.03, "La": 0.86}, "threshold_shift_V": -1.674, "largest_force_left_eV_per_angstrom": 0.061, "dopants": {"Bi": {"effective_coordination_number": 3.8, "oxygen_bond_angstrom": 2.185, "share_of_its_oxygens_on_Si": 0.31, "share_of_its_oxygens_on_Hf": 0.69}, "La": {"effective_coordination_number": 6.2, "oxygen_bond_angstrom": 2.465, "share_of_its_oxygens_on_Si": 0.42, "share_of_its_oxygens_on_Hf": 0.58}}, "Si_O_Si_bridges": 42, "oxygens_on_one_Si": 12, "O_O_bonds": 0}, "structure_from_the_learned_potentials": {"cell_angstrom": [10.5, 10.5, 30.0], "elements": "Si O Si Si Si O O Si O O Si O O O O O Si O Si O O O O Si O Si Si O O O O Si O O O Si Si Si O O O Si Si Si Si O Si O O O O O O Si O O Si O O O O O O O O O Si O O Si O O Hf Hf O O O O Hf O Hf O O O O O O O Hf O O O O Hf Hf O O O Hf Hf O O Hf Hf O O O Hf O O O O O O O Hf Hf O Hf O O O O O O O O Hf O Hf O Hf Hf O O Hf O Hf O Hf O Hf Hf O Bi O La O O O O O La La O Bi O La O O O O Bi Bi", "tags": "00010100000110000111010101100011010000111011011010101100001101001110101121222121112211121121222212212221221122112221221111221112121121122122111111111111111111111111", "positions_angstrom": [[4.517, 4.554, 6.355], [3.075, 4.313, 7.049], [4.161, 9.939, 6.372], [8.331, 6.801, 12.073], [8.043, 7.101, 6.438], [4.172, 0.69, 10.408], [4.951, 3.144, 5.699], [3.866, 0.668, 8.853], [1.1, 3.578, 8.715], [8.564, 9.489, 8.804], [5.426, 1.963, 6.716], [8.193, 8.0, 11.011], [8.926, 2.092, 12.704], [9.339, 2.092, 8.443], [1.422, 2.11, 6.608], [8.844, 5.83, 5.841], [1.598, 0.598, 7.189], [7.934, 6.985, 13.642], [4.088, 0.69, 11.997], [0.134, 8.908, 10.522], [9.036, 8.365, 6.5], [3.484, 8.033, 13.147], [6.899, 2.22, 7.281], [0.346, 5.713, 13.236], [2.257, 0.732, 8.667], [5.834, 5.944, 11.331], [9.06, 9.22, 10.333], [7.51, 6.721, 7.936], [4.508, 1.939, 8.07], [8.569, 0.456, 6.547], [5.956, 8.524, 14.258], [8.911, 0.466, 12.78], [5.689, 4.797, 7.462], [1.005, 2.316, 12.268], [2.621, 10.382, 6.153], [6.006, 6.187, 8.234], [9.541, 4.578, 6.557], [8.461, 1.982, 7.062], [5.094, 10.022, 12.456], [5.598, 5.977, 9.76], [8.643, 10.498, 11.256], [9.264, 9.726, 7.336], [1.32, 1.067, 13.263], [5.0, 8.496, 12.912], [1.624, 3.633, 7.162], [0.032, 10.493, 13.097], [6.971, 7.359, 14.908], [5.227, 0.574, 5.901], [4.935, 1.163, 15.035], [0.638, 4.596, 6.298], [9.951, 6.548, 12.116], [5.017, 7.252, 7.514], [6.443, 3.133, 14.301], [4.954, 2.519, 14.159], [9.304, 4.631, 8.19], [4.519, 5.859, 5.364], [5.155, 7.275, 5.887], [0.322, 10.137, 7.381], [9.137, 7.904, 18.888], [4.591, 2.068, 12.612], [6.736, 7.377, 5.503], [0.441, 6.619, 14.541], [4.384, 8.617, 5.466], [4.37, 9.854, 8.012], [7.927, 10.432, 13.885], [9.813, 3.6, 10.672], [10.077, 3.075, 12.17], [8.979, 3.137, 6.04], [5.673, 7.471, 11.882], [10.008, 3.449, 9.076], [2.552, 0.25, 12.486], [10.125, 4.262, 13.302], [3.679, 2.9, 23.116], [3.866, 3.362, 18.851], [8.922, 1.489, 22.63], [3.681, 1.528, 24.59], [1.932, 4.018, 22.813], [7.224, 0.115, 20.588], [0.18, 2.904, 23.111], [7.186, 2.663, 21.036], [5.569, 1.182, 20.548], [1.409, 7.76, 18.483], [5.428, 1.49, 22.63], [3.677, 6.788, 24.561], [5.694, 2.424, 18.991], [2.045, 10.477, 19.342], [8.693, 2.633, 18.927], [1.934, 9.275, 22.802], [5.569, 6.724, 20.513], [3.645, 4.724, 17.24], [7.18, 4.348, 24.634], [0.068, 5.382, 20.435], [3.676, 4.346, 24.636], [0.183, 8.158, 23.082], [5.428, 5.496, 24.199], [8.928, 4.015, 22.819], [0.084, 9.664, 17.042], [3.686, 9.584, 24.62], [8.932, 0.234, 24.208], [6.44, 10.427, 15.352], [5.428, 4.016, 22.824], [0.182, 4.348, 24.628], [7.182, 8.155, 23.086], [7.142, 3.934, 19.364], [0.179, 6.788, 24.554], [5.425, 6.743, 22.608], [4.85, 10.292, 19.304], [8.911, 6.566, 20.407], [5.437, 9.273, 22.805], [1.932, 6.748, 22.603], [7.855, 7.866, 16.122], [5.455, 9.444, 16.715], [7.177, 1.53, 24.591], [0.184, 9.586, 24.62], [0.182, 1.529, 24.581], [8.882, 1.282, 20.539], [3.684, 8.156, 23.083], [7.177, 6.788, 24.562], [5.34, 5.72, 17.273], [3.844, 7.722, 20.952], [6.704, 4.286, 17.25], [0.457, 4.842, 17.259], [8.924, 6.744, 22.604], [7.186, 9.585, 24.625], [8.708, 5.212, 18.782], [7.206, 5.396, 20.775], [0.133, 0.222, 20.871], [1.931, 5.496, 24.192], [0.264, 7.947, 20.932], [7.177, 2.902, 23.117], [3.376, 1.909, 17.554], [9.606, 0.905, 17.119], [8.929, 5.496, 24.194], [7.63, 0.507, 16.77], [9.134, 0.048, 18.908], [5.435, 0.234, 24.209], [1.936, 1.492, 22.628], [10.387, 3.923, 18.968], [8.932, 9.273, 22.802], [1.935, 0.234, 24.206], [3.69, 2.276, 20.816], [1.675, 1.606, 20.475], [0.283, 9.321, 19.315], [1.973, 3.556, 19.448], [3.639, 5.58, 13.769], [5.893, 6.202, 15.335], [10.234, 7.16, 16.87], [1.58, 1.382, 14.769], [0.522, 2.055, 18.019], [7.408, 5.559, 11.585], [5.11, 4.944, 19.404], [0.007, 2.732, 20.926], [7.051, 9.25, 18.523], [1.282, 8.408, 12.322], [9.354, 2.46, 15.777], [3.499, 10.251, 17.682], [7.148, 7.921, 20.874], [1.779, 3.16, 16.255], [1.812, 5.702, 12.535], [3.745, 3.543, 14.547], [4.793, 5.021, 12.13], [5.681, 7.237, 18.5], [1.943, 6.553, 20.26], [8.01, 3.965, 15.436]]}, "structure_after_r2SCAN": {"cell_angstrom": [10.5, 10.5, 30.0], "elements": "Si O Si Si Si O O Si O O Si O O O O O Si O Si O O O O Si O Si Si O O O O Si O O O Si Si Si O O O Si Si Si Si O Si O O O O O O Si O O Si O O O O O O O O O Si O O Si O O Hf Hf O O O O Hf O Hf O O O O O O O Hf O O O O Hf Hf O O O Hf Hf O O Hf Hf O O O Hf O O O O O O O Hf Hf O Hf O O O O O O O O Hf O Hf O Hf Hf O O Hf O Hf O Hf O Hf Hf O Bi O La O O O O O La La O Bi O La O O O O Bi Bi", "tags": "00010100000110000111010101100011010000111011011010101100001101001110101121222121112211121121222212212221221122112221221111221112121121122122111111111111111111111111", "positions_angstrom": [[4.517, 4.554, 6.355], [3.075, 4.313, 7.049], [4.161, 9.939, 6.372], [8.463, 6.856, 12.07], [8.043, 7.101, 6.438], [4.234, 0.674, 10.389], [4.951, 3.144, 5.699], [3.866, 0.668, 8.853], [1.1, 3.578, 8.715], [8.564, 9.489, 8.804], [5.426, 1.963, 6.716], [8.339, 8.102, 11.073], [9.063, 2.117, 12.746], [9.339, 2.092, 8.443], [1.422, 2.11, 6.608], [8.844, 5.83, 5.841], [1.598, 0.598, 7.189], [8.031, 6.955, 13.632], [4.215, 0.765, 11.986], [0.232, 8.977, 10.406], [9.036, 8.365, 6.5], [3.651, 8.083, 13.046], [6.899, 2.22, 7.281], [0.504, 5.759, 13.207], [2.257, 0.732, 8.667], [5.953, 6.055, 11.319], [9.152, 9.294, 10.316], [7.51, 6.721, 7.936], [4.508, 1.939, 8.07], [8.569, 0.456, 6.547], [6.092, 8.538, 14.194], [9.048, 0.488, 12.748], [5.689, 4.797, 7.462], [1.106, 2.324, 12.166], [2.621, 10.382, 6.153], [6.006, 6.187, 8.234], [9.541, 4.578, 6.557], [8.461, 1.982, 7.062], [5.249, 10.13, 12.467], [5.612, 5.968, 9.758], [8.775, 10.607, 11.196], [9.264, 9.726, 7.336], [1.424, 1.099, 13.196], [5.163, 8.576, 12.836], [1.624, 3.633, 7.162], [0.17, 10.495, 13.01], [7.068, 7.37, 14.886], [5.227, 0.574, 5.901], [5.143, 1.298, 14.957], [0.638, 4.596, 6.298], [10.084, 6.612, 12.12], [5.017, 7.252, 7.514], [6.564, 3.33, 14.177], [5.102, 2.652, 14.076], [9.304, 4.631, 8.19], [4.519, 5.859, 5.364], [5.155, 7.275, 5.887], [0.322, 10.137, 7.381], [9.256, 7.894, 18.861], [4.701, 2.174, 12.535], [6.736, 7.377, 5.503], [0.613, 6.577, 14.562], [4.384, 8.617, 5.466], [4.37, 9.854, 8.012], [8.077, 10.398, 13.835], [9.827, 3.608, 10.665], [10.184, 3.099, 12.154], [8.979, 3.137, 6.04], [5.838, 7.631, 11.732], [10.008, 3.449, 9.076], [2.694, 0.299, 12.477], [10.285, 4.304, 13.253], [3.796, 2.848, 23.083], [3.987, 3.34, 18.831], [9.039, 1.438, 22.598], [3.798, 1.476, 24.557], [2.049, 3.966, 22.781], [7.341, 0.089, 20.516], [0.297, 2.852, 23.078], [7.3, 2.626, 21.0], [5.685, 1.152, 20.512], [1.534, 7.723, 18.476], [5.545, 1.438, 22.597], [3.794, 6.736, 24.528], [5.81, 2.404, 18.961], [2.154, 10.47, 19.296], [8.808, 2.619, 18.906], [2.051, 9.223, 22.769], [5.69, 6.696, 20.481], [3.762, 4.706, 17.214], [7.297, 4.297, 24.602], [0.179, 5.349, 20.391], [3.793, 4.294, 24.603], [0.3, 8.106, 23.049], [5.545, 5.444, 24.167], [9.045, 3.963, 22.786], [0.218, 9.632, 16.998], [3.802, 9.532, 24.587], [9.05, 0.182, 24.175], [6.555, 10.463, 15.297], [5.544, 3.964, 22.791], [0.299, 4.296, 24.596], [7.299, 8.103, 23.053], [7.261, 3.91, 19.337], [0.296, 6.736, 24.521], [5.542, 6.691, 22.575], [4.962, 10.277, 19.251], [9.021, 6.538, 20.374], [5.554, 9.221, 22.772], [2.049, 6.696, 22.571], [7.958, 7.87, 16.095], [5.533, 9.482, 16.616], [7.294, 1.478, 24.559], [0.301, 9.534, 24.587], [0.299, 1.477, 24.548], [8.999, 1.251, 20.508], [3.801, 8.104, 23.051], [7.294, 6.736, 24.53], [5.448, 5.708, 17.256], [3.954, 7.678, 20.911], [6.813, 4.278, 17.206], [0.573, 4.83, 17.226], [9.041, 6.693, 22.572], [7.303, 9.533, 24.592], [8.816, 5.202, 18.735], [7.327, 5.36, 20.752], [0.249, 0.182, 20.842], [2.048, 5.444, 24.16], [0.385, 7.907, 20.896], [7.294, 2.85, 23.084], [3.507, 1.901, 17.51], [9.736, 0.87, 17.062], [9.046, 5.444, 24.162], [7.761, 0.455, 16.72], [9.278, 0.05, 18.854], [5.552, 0.182, 24.176], [2.052, 1.44, 22.596], [10.497, 3.895, 18.928], [9.049, 9.221, 22.77], [2.052, 0.182, 24.173], [3.81, 2.242, 20.774], [1.794, 1.572, 20.453], [0.399, 9.294, 19.287], [2.083, 3.502, 19.401], [3.734, 5.711, 13.83], [5.967, 6.235, 15.317], [10.352, 7.119, 16.858], [1.637, 1.447, 14.702], [0.623, 2.06, 17.929], [7.534, 5.659, 11.49], [5.232, 4.928, 19.366], [0.124, 2.69, 20.881], [7.17, 9.233, 18.468], [1.459, 8.443, 12.138], [9.39, 2.443, 15.734], [3.604, 10.244, 17.643], [7.264, 7.886, 20.833], [1.925, 3.178, 16.233], [1.96, 5.786, 12.487], [3.858, 3.636, 14.48], [4.947, 5.212, 12.231], [5.801, 7.227, 18.466], [2.065, 6.51, 20.24], [8.13, 4.012, 15.424]]}, "run_times": ["melt and quench of 2 cells with the learned potential PET-MAD, 64 runs (164 atoms): 2,328 to 7,603 s each on 4 vCPUs (AMD EPYC, Intel Xeon).", "r²SCAN relaxation, 128 runs (164 atoms): 131 to 1,027 s each on 16 vCPUs (AMD EPYC, Intel Xeon).", "HSE06 single point, 4 runs (164 atoms): 417 to 1,067 s each on 16 vCPUs (AMD EPYC, Intel Xeon)."]}